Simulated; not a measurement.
{"formula": "PaOBr", "space_group": "R-3m", "property": "band gap", "method": {"name": "HSE06, without phonons or spin–orbit coupling", "program": "dft", "known_error": "We have no test on such magnets, and in our tests on four magnetic dioxides of actinides HSE06 missed the measured gap by 0.3 eV on average."}, "notes": ["Whether the gap is direct is judged in the zone of the magnetic cell, which is 4 times as large as the crystal's primitive cell and folds its bands.", "Spin–orbit coupling, which is left out, splits a partly filled f shell, and may change this gap markedly.", "The remaining notes are on the crystal's structure and ground state.", "Few compounds of Pa have been made, so a missing competing phase is likelier than usual.", "A partly filled 5f shell has several states in r²SCAN, and a calculation can end in one that is up to 0.1 eV per atom above the lowest, with another gap and another ranking of the magnetic orders.", "r²SCAN puts the filled 5f levels of protactinium too high and the empty ones too low, so the real gap may be much wider than r²SCAN's, as it was by 1.5 to 2 eV in our tests of three dioxides.", "r²SCAN+rVV10 can choose the wrong magnetic order, or give one to a crystal that really has none."], "caution": "Some of these results are doubtful; see the notes after them.", "structure": {"cell": {"a": 3.927, "c": 29.987}, "sites": [["Pa", "6c", 0, 0, 0.2119], ["O", "6c", 0, 0, 0.1321], ["Br", "6c", 0, 0, 0.3856]], "relaxed_in": "r²SCAN+rVV10", "starting_structure": "a calculated one from the Alexandria database"}, "values": {"band_gap_eV": 1.06, "gap_type": "direct", "least_direct_gap_eV": 1.06, "band_gap_with_spin_orbit_eV": null, "sizes_of_the_largest_moments_within_atomic_spheres_μB": {"Pa": 0.79}}, "ground_state": {"method": "r²SCAN+rVV10", "program": "dft", "energy_above_hull_meV_per_atom": 12, "band_gap_eV": 0.26, "band_gap_with_spin_orbit_eV": 0.23, "magnetic_order": "antiferromagnetic"}, "notes_on_the_results": {"notes": ["HSE06's state is the lower of two that were found with the d or f orbitals filled differently, by 10 meV per atom.", "HSE06 with spin–orbit coupling isn't set up here for magnets. The change that the coupling makes in r²SCAN+rVV10 would leave a gap of 1.03 eV, but what it does to this partly filled shell there needn't hold in HSE06.", "The remaining notes are on the crystal's structure and ground state.", "Learned potentials relaxed some other structures of this formula and put them higher, and DFT didn't calculate them, so one may still be lower.", "The ground state's moments on protactinium are the spins alone, without the orbital moments that spin–orbit coupling brings. The real moments on protactinium, and their order, may be quite different, or they may vanish.", "In its magnetic order, a distortion strains the crystal by up to 0.5% and shifts atoms by up to 0.06 Å, which is averaged out in the structure that is given."]}, "run_times": {"this_property": ["HSE06 single point with band energies, 3 runs (24 atoms, 20 k-points, spin-polarised): from 46 min to 84 min (both of those: bands at 5 k-points) on 32 vCPUs (Intel Xeon), summing to 3.2 h.", "PBEsol+U single point, 2 runs (24 atoms, 12 k-points, spin-polarised): 2.6 to 16 min each on 4 vCPUs (Intel Xeon).", "PBEsol+U search for the lowest filling of the orbitals (24 atoms, 12 k-points, spin-polarised, light settings): 9.3 min on 16 vCPUs (Intel Xeon).", "Together these used 107 vCPU-hours."]}}